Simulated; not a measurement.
{"material": "amorphous Sb₂₅Ag₅Se₅₀Te₂₀", "nominal_atomic_percent": {"Ag": 5.0, "Sb": 25.0, "Se": 50.0, "Te": 20.0}, "how_its_cells_were_made": "The learned potential PET-MAD-S 1.6 cooled 6 melts of about 100 atoms (starting temperature 900 to 1000 K) at 7.4 to 7.9 K/ps, under 1 GPa and with its pressure corrected to DFT's, to 45% of their starting temperature, and then to 300 K in a few ps. VASP, in r²SCAN+rVV10 without spin, then relaxed each glass's atoms and volume at 0 K. The melts were cooled under a load, which was chosen to bring six trial glasses near their measured densities. So fast a quench leaves more disorder than a real glass has, and the composition may really crystallise or unmix.", "cell": "Number 2 of 6. One cell's values scatter about the glass's.", "atoms_in_the_cell": {"Ag": 5, "Sb": 25, "Se": 50, "Te": 20}, "structure": {"method": "A learned potential's quench, last relaxed in r²SCAN+rVV10 by our DFT code.", "cubic_cell_side_angstrom": 14.598, "positions_angstrom": {"Ag": [[8.67, 4.48, 9.83], [11.95, 4.76, 2.15], [14.58, 9.33, 0.58], [4.53, 14.3, 5.25], [1.93, 1.59, 4.58]], "Sb": [[3.72, 9.88, 4.95], [0.78, 6.55, 6.16], [0.65, 5.47, 0.24], [6.3, 7.27, 11.79], [7.25, 10.43, 8.94], [1.37, 1.73, 0.19], [11.44, 8.06, 13.07], [13.79, 11.55, 12.17], [6.7, 13.03, 2.48], [6.21, 6.39, 5.09], [0.57, 10.26, 6.39], [12.75, 12.43, 2.06], [5.87, 10.84, 12.3], [9.03, 14.33, 0.05], [9.75, 8.42, 2.16], [10.57, 0.3, 4.24], [12.63, 0.43, 13.56], [11.91, 2.8, 6.98], [13.39, 12.91, 8.62], [3.76, 3.88, 12.09], [11.81, 8.51, 5.57], [7.8, 10.33, 5.14], [5.39, 3.7, 6.68], [0.47, 3.08, 10.48], [5.09, 2.91, 3.09]], "Se": [[7.09, 4.62, 3.26], [2.43, 1.66, 11.34], [4.22, 5.66, 8.22], [11.22, 2.82, 4.48], [13.87, 2.82, 13.59], [14.03, 7.89, 4.31], [1.73, 5.26, 11.31], [8.94, 12.06, 1.64], [11.15, 12.33, 13.07], [12.71, 10.98, 6.37], [8.03, 2.17, 13.27], [6.82, 13.0, 9.18], [14.03, 14.23, 10.87], [0.51, 8.26, 8.06], [6.27, 1.53, 4.9], [1.23, 12.09, 8.19], [5.76, 9.17, 6.43], [5.44, 4.91, 10.07], [3.81, 0.12, 1.38], [8.54, 10.53, 11.25], [6.43, 12.94, 13.88], [8.35, 7.0, 8.96], [12.06, 8.05, 1.02], [3.0, 10.87, 13.47], [11.1, 1.14, 0.93], [10.85, 10.18, 3.79], [12.99, 13.94, 4.14], [12.84, 10.74, 9.93], [4.61, 6.29, 13.58], [3.37, 3.8, 4.92], [1.35, 3.49, 8.03], [10.28, 6.47, 3.82], [8.71, 5.57, 12.14], [0.16, 2.06, 2.56], [13.9, 8.83, 12.67], [12.38, 5.69, 12.62], [1.98, 11.14, 11.39], [9.23, 10.71, 7.32], [12.54, 5.38, 6.83], [2.98, 7.42, 4.82], [6.71, 9.07, 13.9], [8.77, 3.46, 7.47], [14.57, 13.64, 0.44], [2.75, 3.94, 0.44], [9.71, 4.88, 0.98], [4.47, 8.69, 10.68], [7.65, 0.86, 1.95], [10.72, 14.54, 6.85], [7.04, 12.82, 5.14], [0.07, 10.82, 2.7]], "Te": [[5.32, 1.77, 8.79], [2.09, 13.39, 4.56], [3.44, 14.54, 7.89], [10.34, 4.02, 13.35], [6.11, 7.31, 2.45], [5.04, 9.99, 2.43], [2.87, 8.16, 13.09], [8.38, 0.95, 7.61], [2.16, 7.66, 1.26], [4.36, 12.75, 9.89], [10.74, 7.88, 9.35], [11.39, 1.01, 10.81], [12.27, 5.62, 9.45], [14.5, 4.63, 2.9], [0.02, 1.64, 6.83], [2.15, 12.56, 1.97], [8.87, 6.73, 6.13], [4.3, 14.28, 13.48], [8.51, 1.88, 10.82], [9.76, 12.98, 11.04]]}}, "density": {"method": "The volume that VASP's r²SCAN+rVV10 gave after the learned potential's quench.", "known_error": "It was about 4% under the measured density in 32 chalcogenide glasses and films.", "g_per_cm3": 5.38}, "thermal_conductivity": {"method": "Calculated by the harmonic theory of Allen and Feldman, in r²SCAN+rVV10 without spin, by our plane-wave PAW DFT code. That relaxed the cell's atoms again at its volume, to 0.003 eV/Å, and found its force constants by perturbation theory, at 420 eV and Γ. They were interpolated to 4×4×4 wavevectors. The long-ranged forces of the Born charges are left out in this cell, where the filled and empty levels at that k-point, which may be a defect's, lie within 0.5 eV, and the levels there are smeared by 0.05 eV. A mode's diffusivity sums its couplings to the others by the heat flux, and we gave that sum's delta function a Gaussian's standard deviation of 0.31 meV, which is four spacings of the lower half of the modes. The modes have Bose–Einstein statistics, and the structure is frozen at every temperature. Anharmonicity, the long free paths of sound waves, any electrons' heat and a film's interfaces are left out.", "known_error": "It usually reads low, and it failed its check on changes. For about 35 chalcogenide glasses and films at room temperature, it gave a median of about 0.75 of the measured value, and 0.6 to 1.15 for eight in ten. Most bulk selenides read about 0.7, as did Ge₂Sb₂Te₅, the best-measured film, while one laboratory's films and two Te-rich glasses mostly read high. It followed the changes among bulk Ge–Ga–Se glasses, but among like tellurides it did worse than assuming none. Other temperatures are unchecked, and many such glasses soften or crystallise below 600 K.", "at_300_k_w_per_m_k": 0.153, "along_x_y_and_z_at_300_k_w_per_m_k": [0.156, 0.154, 0.149], "by_temperature_w_per_m_k": {"100 K": 0.141, "150 K": 0.148, "200 K": 0.151, "250 K": 0.152, "300 K": 0.153, "400 K": 0.154, "500 K": 0.154, "600 K": 0.154}}, "run_times": ["r²SCAN+rVV10 relaxation, perturbation theory and Allen–Feldman sums in our DFT code (100 atoms): 3,730 s on 16 vCPUs (AMD EPYC)."]}